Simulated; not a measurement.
{"formula": "CrFe3B2", "space_group": "Fmm2", "property": "magnetic ordering temperature, exchange couplings and magnons", "method": {"name": "r²SCAN linear response, with a classical Monte Carlo", "program": "The DFT code and UppASD 6.0.2"}, "notes": ["The spins are turned slightly, with all the electrons free to relax, and the energy is mapped on E = −Σ J e·e over pairs of unit vectors, so a positive J favours parallel spins.", "The model leaves out anisotropy, which can hold a collinear order against a small gain.", "The Curie–Weiss temperature is much rougher than an ordering temperature, and can have the wrong sign where couplings compete.", "A coupling's neighbours are the number of such pairs that an atom of its first site has, on average.", "An element's sites are numbered as they come in the structure.", "The remaining notes are on the crystal's structure and ground state.", "r²SCAN puts the magnetic metals Cr, Fe and Co too low in energy beside many of their compounds, so one that has been made can seem unstable, most of all where that element is among its competing phases.", "r²SCAN can give a metal moments that are too large, or that the real one lacks, and can choose the wrong order."], "caution": "Some of these results are doubtful; see the notes after them.", "structure": {"cell": {"a": 4.225, "b": 7.243, "c": 7.203}, "sites": [["Cr", "4a", 0, 0, 0], ["Fe", "4a", 0, 0, 0.3356], ["Fe", "8c", 0, 0.1675, 0.6688], ["B", "8b", 0.25, 0.25, 0.42]], "relaxed_in": "r²SCAN", "starting_structure": "a calculated one from the Materials Project"}, "values": {"curie_temperature_K": null, "mean_field_temperature_K": null, "curie_weiss_temperature_K": 1500, "model_keeps_the_order": false, "magnon_bandwidth_meV": null, "mean_spins_with_what_they_induce_μB": {"Cr": 0.55, "Fe1": 2.01, "Fe2": 2.35}, "chief_couplings": [{"pair": "Cr–Fe1", "distance_Å": 2.42, "neighbours": 1, "J_meV": -44.0}, {"pair": "Cr–Fe1", "distance_Å": 2.42, "neighbours": 2, "J_meV": -11.4}, {"pair": "Fe2–Fe2", "distance_Å": 2.43, "neighbours": 2, "J_meV": 103.7}, {"pair": "Fe2–Fe2", "distance_Å": 2.43, "neighbours": 1, "J_meV": 60.4}, {"pair": "Fe2–Fe2", "distance_Å": 3.79, "neighbours": 2, "J_meV": -18.3}, {"pair": "Fe2–Fe2", "distance_Å": 4.18, "neighbours": 4, "J_meV": 14.6}, {"pair": "Cr–Fe2", "distance_Å": 2.68, "neighbours": 2, "J_meV": 10.5}, {"pair": "Cr–Fe2", "distance_Å": 2.7, "neighbours": 2, "J_meV": 8.2}, {"pair": "Fe1–Fe2", "distance_Å": 2.69, "neighbours": 4, "J_meV": 61.0}, {"pair": "Fe1–Fe2", "distance_Å": 2.72, "neighbours": 4, "J_meV": 7.7}, {"pair": "Fe1–Fe2", "distance_Å": 4.0, "neighbours": 4, "J_meV": 9.0}, {"pair": "Fe1–Fe1", "distance_Å": 4.18, "neighbours": 4, "J_meV": -18.7}]}, "ground_state": {"method": "r²SCAN", "program": "dft", "energy_above_hull_meV_per_atom": 95, "magnetic_order": "ferromagnetic"}, "notes_on_the_results": {"notes": ["In this calculation it is a metal.", "All of one atom's couplings add up to: Cr −0.76, Fe1 +194, Fe2 +477 meV. The model fades them out between 12 and 24 Å, and each sum is of the faded ones, though the chief couplings are given whole.", "Cooled in UppASD, the model ends in a spiral with a period of about 25 Å, 10 meV per spin below this order. That gain is 6.8% of the cooled state's energy. In that state the Cr–Fe1 pairs at 2.42 Å that are parallel in this order have a mean cosine of −0.20, and the Fe1–Fe2 pairs at 2.69 Å that are parallel in this order have a mean cosine of +0.88.", "In a classical Monte Carlo (UppASD) the cooled state orders at 958 K, against 1550 K in mean field. Since that state isn't the collinear order that was calculated, neither of its temperatures is given as a value. Couplings from small turns may not hold so far from the calculated order, so they suggest only that turning some spins would lower it.", "The response is on a k-mesh of 1,728 points, with a smearing of 0.1 eV.", "A metal's distant couplings converge slowly. In our test on 142 metals of up to 16 atoms, by the force theorem, a k-mesh 1.5 times as fine, with the couplings faded out by 36 Å, changed the mean-field temperature by a median 1%. It changed those stiffnesses and magnon speeds that we would give as values by a median 3%, and one in ten by over 14%, and it reversed the order's stability against small turns in 9 of the metals."]}, "run_times": {"this_property": ["r²SCAN single point (6 atoms, 256 k-points, spin-polarised, light settings): 7 s on 4 vCPUs (AMD EPYC).", "r²SCAN single point with exchange couplings (6 atoms, 12×12×12 k-mesh, spin-polarised): 19 min on 8 vCPUs (Intel Xeon).", "UppASD, classical Heisenberg Monte Carlo temperature scan with the model's ground state (4 spins and 8,356 couplings per cell, supercells of some thousands of spins): 21 min on 4 vCPUs (AMD EPYC).", "Together these used 3.9 vCPU-hours."]}}